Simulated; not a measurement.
{"formula": "CaTiSiO5", "space_group": "C2/c", "property": "quasiparticle band gap", "method": {"name": "G₀W₀ from r²SCAN with the DFT code's correction for the incomplete basis, without phonons or spin–orbit coupling", "program": "The DFT code, with the basis correction from", "known_error": "In our tests on 28 compounds of Ti, V or Cr, G₀W₀ from r²SCAN with the basis correction and the self-energy's diagonal alone missed 9 measured band gaps by 0.3 eV on average (by 6% in the median) and by 0.9 at worst, and was too wide in 7 and too narrow in 2. It lay from 0.27 eV below to 2.61 eV above the 19 measured optical gaps, which excitons can lower, and differed from them by 32% in the median. Spin–orbit coupling was included in 24 of those tests."}, "notes": ["Excitons absorb light below this gap: by some tens of meV in a covalent semiconductor, by up to several tenths of an eV in an oxide, and by 1 to 4 eV where molecular ions or separate groups, such as NO₂⁻ or VO₄³⁻, hold them.", "Coordinates of k are in the reciprocal axes of the conventional cell.", "The remaining notes are on the crystal's structure and ground state.", "A measured crystal that otherwise matches it is reported with a distortion to a lower symmetry, which the calculated one lacks."], "structure": {"cell": {"a": 6.574, "b": 8.697, "c": 7.038, "beta": 113.81}, "sites": [["Ca", "4e", 0, 0.3296, 0.25], ["Ti", "4a", 0, 0, 0], ["Si", "4e", 0, 0.681, 0.25], ["O", "4e", 0, 0.0702, 0.25], ["O", "8f", 0.1013, 0.2125, 0.6169], ["O", "8f", 0.1853, 0.4352, 0.9102]], "relaxed_in": "r²SCAN", "starting_structure": "a calculated one from the Materials Project"}, "values": {"band_gap_eV": 5.13, "gap_type": "indirect", "valence_top_at": "near k = (0.41, 0, −0.32)", "conduction_bottom_at": "Γ", "least_direct_gap_eV": 5.22, "least_direct_gap_at": "near k = (0, 0.22, 0)", "numerical_error_eV": 0.25, "quasiparticle_weight_at_valence_top": 0.75, "quasiparticle_weight_at_conduction_bottom": 0.74, "gap_between_the_same_states_in_r²SCAN_eV": 3.48, "gap_between_the_same_states_with_bare_exchange_eV": 16.1}, "ground_state": {"method": "r²SCAN", "program": "dft", "energy_above_hull_meV_per_atom": 0, "band_gap_eV": 3.47, "magnetic_order": "none"}, "notes_on_the_results": {"notes": ["On 30 k-points, with the screening and the empty bands cut off at 100 eV, G₀W₀'s gap is an unconverged 5.26 eV between the final edge states. Extrapolating the mesh, from 18 and 30 points, changes that by 0.00 eV. The DFT code's own correction for the incomplete basis, taken from two further runs on that finer mesh, one without it and one with it and with the program's own choice of bands and screening cutoff, changes it by −0.13 eV. An edge lies between the mesh's points, where the correction is interpolated. The numerical error is about ±0.25 eV, mostly from the basis. The basis's share of that error isn't measured for this crystal, but is taken as 40% of the correction, and at least 0.25 eV.", "The compact d levels of Ti converge very slowly with the basis in GW, so where they form a band edge, the gap rests on the DFT code's correction for that basis, and may be off by a few tenths of an eV. Its accuracy isn't established for Ti, where the error may be larger.", "As is usual, this G₀W₀ takes only the self-energy's diagonal, and linearises the quasiparticle equation. The weights Z are from the runs without the basis correction.", "The DFT code gives the quasiparticle levels and their correction for the basis, and our own scripts extrapolate them in k-points and interpolate them onto a denser mesh of k-points."]}, "run_times": {"this_property": ["G₀W₀@r²SCAN quasiparticle energies with their ground state (16 atoms, 18 k-points, 474 bands, 100 eV screening cutoff): 24 s on 4 vCPUs (AMD EPYC).", "G₀W₀@r²SCAN quasiparticle energies with their ground state (16 atoms, 30 k-points, 474 bands, 100 eV screening cutoff): 11 s on 16 vCPUs (AMD EPYC).", "r²SCAN single point with band energies (16 atoms, 48 k-points, bands at 15 k-points): 12 s on 4 vCPUs (AMD EPYC).", "G₀W₀@r²SCAN quasiparticle energies without the basis correction, with their ground state (16 atoms, 30 k-points, 474 bands, 100 eV screening cutoff): 35 s on 4 vCPUs (Intel Xeon).", "G₀W₀@r²SCAN quasiparticle energies with the basis correction, with their ground state (16 atoms, 30 k-points, 323 bands, 101 eV screening cutoff): 42 s on 4 vCPUs (Intel Xeon).", "Together these used 10 vCPU-minutes."]}}